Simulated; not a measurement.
{"material": "amorphous Fe₅₈Cr₃₂B₁₀", "nominal_atomic_percent": {"B": 10.0, "Cr": 32.0, "Fe": 58.0}, "how_its_cells_were_made": "The learned potential PET-OMat-S 1.0 cooled 4 melts of about 100 atoms (starting temperature 2300 to 2500 K) at 63 to 69 K/ps, with its pressure corrected to DFT's, to 45% of their starting temperature, and then to 300 K in a few ps. VASP, in r²SCAN at one k-point, with collinear spin from a ferromagnetic start, then relaxed each glass's atoms and volume at 0 K. So fast a quench leaves more disorder than a real glass has, and the composition may really crystallise or unmix.", "cell": "Number 2 of 4. One cell's values scatter about the glass's.", "atoms_in_the_cell": {"B": 10, "Cr": 32, "Fe": 58}, "structure": {"method": "A learned potential's quench, relaxed in r²SCAN by VASP.", "cubic_cell_side_angstrom": 10.506, "positions_angstrom": {"B": [[7.26, 0.12, 6.28], [8.08, 4.33, 8.64], [6.61, 4.36, 0.57], [10.06, 8.91, 5.67], [5.23, 7.82, 3.3], [7.93, 7.13, 10.02], [3.21, 5.58, 8.65], [10.21, 1.64, 1.84], [0.75, 0.08, 8.27], [1.09, 3.77, 7.19]], "Cr": [[9.19, 8.96, 0.77], [1.72, 7.49, 6.24], [0.88, 2.88, 0.31], [6.88, 3.81, 7.04], [4.34, 1.17, 8.69], [10.25, 4.42, 9.18], [5.85, 5.67, 3.78], [6.31, 2.73, 9.7], [0.91, 4.9, 5.2], [2.47, 8.07, 0.58], [6.38, 0.95, 4.45], [3.59, 6.65, 4.57], [2.74, 9.72, 7.55], [9.26, 0.23, 7.39], [10.28, 6.97, 9.93], [0.81, 10.0, 1.84], [6.3, 5.54, 9.0], [4.49, 2.89, 5.71], [5.27, 3.98, 2.07], [4.05, 6.26, 1.96], [1.07, 10.48, 6.02], [7.94, 4.53, 2.41], [9.47, 4.31, 7.0], [6.81, 9.23, 4.54], [2.11, 5.64, 0.07], [7.75, 0.65, 10.5], [0.54, 7.64, 1.75], [1.03, 5.83, 7.9], [2.66, 4.02, 1.91], [4.86, 10.12, 3.08], [8.86, 6.47, 8.11], [6.28, 6.39, 1.24]], "Fe": [[6.81, 10.44, 8.47], [3.01, 8.39, 2.84], [0.25, 0.91, 3.72], [8.65, 4.47, 4.73], [0.92, 9.3, 9.87], [3.67, 4.37, 4.05], [7.48, 6.06, 6.23], [2.32, 3.63, 8.95], [6.38, 3.42, 4.32], [5.35, 9.62, 6.84], [10.13, 0.79, 10.23], [5.21, 5.24, 6.09], [0.31, 2.11, 8.16], [1.77, 5.93, 2.96], [2.09, 0.96, 9.62], [2.31, 7.63, 8.81], [2.16, 2.4, 4.59], [4.42, 9.24, 9.29], [1.09, 8.43, 4.19], [1.88, 1.75, 2.08], [5.43, 0.36, 0.47], [8.13, 8.61, 6.5], [3.91, 0.7, 5.62], [4.41, 6.96, 9.85], [8.13, 2.14, 6.0], [6.64, 2.01, 1.96], [8.84, 2.85, 0.81], [8.52, 2.26, 8.56], [0.2, 3.5, 3.05], [8.94, 0.11, 4.94], [6.44, 7.78, 8.13], [4.53, 3.75, 8.08], [2.43, 2.05, 7.11], [8.7, 8.92, 9.0], [3.14, 10.45, 1.09], [8.3, 5.2, 10.41], [9.34, 8.71, 3.52], [6.67, 8.7, 10.36], [7.74, 6.93, 3.92], [2.92, 4.81, 6.58], [7.02, 8.98, 2.23], [9.79, 6.81, 5.77], [3.68, 8.92, 5.2], [2.53, 0.07, 3.71], [10.37, 5.09, 1.23], [4.47, 4.65, 10.38], [5.76, 7.51, 5.54], [8.61, 0.35, 2.28], [9.99, 6.1, 3.46], [0.13, 8.5, 7.71], [10.46, 2.44, 5.62], [8.64, 6.94, 1.61], [8.62, 2.31, 3.57], [4.05, 7.18, 7.28], [4.81, 8.52, 1.23], [4.22, 1.98, 3.08], [3.84, 2.34, 0.45], [5.98, 1.64, 7.06]]}}, "density": {"method": "The volume that VASP's r²SCAN gave after the learned potential's quench.", "known_error": "Against 31 measured amorphous metals it was 3% high on average, and its root-mean-square error in a change was 9%.", "g_per_cm3": 7.18}}